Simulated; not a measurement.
{"formula": "Hf3V8Sn", "space_group": "P3m1", "property": "altermagnetism and spin splitting", "method": {"name": "r²SCAN", "program": "dft", "known_error": "Its classing of a given order agreed with a second analysis for all 137 antiferromagnets in our tests, so it is as sure as the calculated order and structure."}, "notes": ["In the calculated order, spins are opposed in all of the V1–V4 pairs at 2.54 Å and in all of the V2–V3 pairs at 2.54 Å. An element's sites are numbered as they come in the structure. The real crystal's pattern can be another.", "The values leave out spin–orbit coupling.", "The remaining notes are on the crystal's structure and ground state.", "r²SCAN can give a metal moments that are too large, or that the real one lacks, and can choose the wrong order."], "caution": "The crystal's structure or ground state is in some doubt; see the notes after the results.", "values": {"is_altermagnet": false, "largest_spin_moment_within_a_sphere_μB": 1.45}, "structure": {"cell": {"a": 5.212, "c": 8.39}, "sites": [["Hf", "1a", 0, 0, 0], ["Hf", "1a", 0, 0, 0.3715], ["Hf", "1b", "1/3", "2/3", 0.4939], ["V", "1c", "2/3", "1/3", 0.4388], ["V", "1c", "2/3", "1/3", 0.9382], ["V", "3d", 0.5006, 0.4994, 0.1825], ["V", "3d", 0.8355, 0.1645, 0.6806], ["Sn", "1b", "1/3", "2/3", 0.8695]], "relaxed_in": "r²SCAN", "starting_structure": "a calculated one from the Alexandria database"}, "ground_state": {"method": "r²SCAN", "program": "dft", "energy_above_hull_meV_per_atom": 89, "magnetic_order": "antiferromagnetic"}, "notes_on_the_results": {"notes": ["It isn't an altermagnet, since a translation takes one spin's atoms to the other's, which makes the two spins' bands the same at every k-point. None of the orders that were searched is one.", "The remaining notes are on the crystal's structure and ground state.", "In its magnetic order, a distortion strains the crystal by up to 0.3% and shifts atoms by up to 0.03 Å, which is averaged out in the structure that is given."]}}